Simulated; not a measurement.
{"formula": "NbTe2", "space_group": "P6_3/mmc", "property": "optical response and colour of a metal", "method": {"name": "r²SCAN+rVV10", "program": "dft", "known_error": "In our tests on 21 metals, its reflectance near 633 nm missed the measured one by 4 percentage points in the median, but by 19 to 28 in copper, TiN and AuAl₂, and in an earlier test by 38 in VN."}, "notes": ["The spectrum is that of independent particles, without local fields or spin–orbit coupling. The free electrons' damping isn't calculated, but taken as 0.1 eV. The transitions between bands are smeared by 0.1 eV, and their lifetimes, which would smooth peaks and dips, are left out.", "A reflectance is a flat surface's at normal incidence, and the colour is that of its mirror reflection in daylight. They and ε are means over polarisations. The film is free-standing and has that mean ε, and the sunlight is AM1.5G. The sphere is far smaller than the wavelength, and a value for a range is a mean over photon energy.", "These are the figures of the magnetic order that is given, and can change much with that order. The plasma energy and colour can be far off if the moments are false. Local fields would change ε most for light polarised perpendicular to its layers.", "The lowest plasmon is taken as the first energy at which ε₁ rises through zero with an ε₂ under 2, or under 5 if that zero is sharp. The strongest peak of energy loss can lie far higher.", "The remaining notes are on the crystal's structure and ground state.", "r²SCAN+rVV10 can give a metal moments that are too large, or that the real one lacks, and can choose the wrong order."], "caution": "The crystal's structure or ground state is in some doubt; see the notes after the results.", "structure": {"cell": {"a": 3.702, "c": 14.075}, "sites": [["Nb", "2c", "1/3", "2/3", 0.25], ["Te", "4f", "1/3", "2/3", 0.6204]], "relaxed_in": "r²SCAN+rVV10", "starting_structure": "a guess, made by putting other elements into another crystal's structure, and relaxing or resizing it with learned potentials"}, "values": {"unscreened_plasma_energy_of_free_electrons_eV": 1.5, "least_unscreened_plasma_energy_over_polarisations_eV": 1.04, "polarisation_of_plasmon_and_onset": "across c", "lowest_plasmon_eV": 6.93, "interband_onset_eV": null, "reflectance_percent": {"450 nm": 37, "550 nm": 38, "633 nm": 37, "650 nm": 37}, "permittivity_at_633_nm": {"ε1": 14, "ε2": 7.4}, "interband_ε2": {"0.5 eV": 4.1, "0.75 eV": 11, "1 eV": 7.2, "1.25 eV": 7.6, "1.5 eV": 7.2, "2 eV": 7.8, "3 eV": 9.4, "5 eV": 11}, "colour_CIELAB": {"L*": 68, "a*": -1, "b*": 1, "C*": 2}, "sunlight_absorbed_by_an_opaque_piece_percent": 63, "daylight_through_a_10_nm_film_percent": 37, "width_of_hyperbolic_range_eV": 0.0, "absorption_of_a_small_sphere_in_water_um2_per_um3": {"400 to 700 nm": 7.3, "700 to 1350 nm": 3.3}, "mean_interband_ε2_from_800_to_2500_nm": 7.8}, "ground_state": {"method": "r²SCAN+rVV10", "program": "dft", "energy_above_hull_meV_per_atom": 0, "magnetic_order": "ferromagnetic", "kind_of_order_is_decided_in_this_method": false}, "notes_on_the_results": {"notes": ["The free electrons' plasma energy is 1.50 eV (1.7 across c and 1.0 along c). The plasmon is given for light polarised across c, where the crystal conducts best. That polarisation's ε₁ first rises through zero at 0.39 eV, but with an ε₂ of 5.4 that is too damped to count as a plasmon. The lowest zero that is sharp, or has little loss, is the plasmon at 6.93 eV. By axis, the lowest plasmons are: 6.93 eV (a zero at 0.39 eV is too damped) across c and none under 8 eV (a zero at 0.21 eV is too damped) along c.", "Up to 8 eV, the mean ε₂ of the transitions between bands has local peaks of 11 at 0.8 eV and 18 at 3.7 eV. For light polarised across c, the ε₂ of the transitions between bands is already over 1 at 0.3 eV, the lowest energy that is looked at, so no onset is given. A clear window, in which it stays under 1 just above the plasmon, is looked for only where the plasmon lies under 5 eV.", "At 633 nm, depending on the polarisation, it reflects 38% across c and 35% along c, a contrast of 4 points by the unrounded values.", "The absorption of a small sphere of it in water has no strong, clear peak between 0.5 and 5 eV, but rises to 48 μm² per μm³ by 5 eV. The sphere's plasmon needs ε₁ near −3.5 and a small ε₂.", "From 6.93 eV to 8 eV, the highest that is looked at, ε₁ is negative for one polarisation and positive for another, and that is the widest of several such stretches. But to count as hyperbolic it has to be larger in size than ε₂ in both, and no such range is 0.05 eV wide. Within that stretch it comes nearest at 7.98 eV, where ε is 2.1 + 5.5i across c and −2.5 + 6.4i along c.", "The remaining notes are on the crystal's structure and ground state.", "The magnetic order is undecided, since the lowest states are too close to rank with confidence."]}, "run_times": {"this_property": ["r²SCAN+rVV10 single point with independent-particle optics (6 atoms, 676 k-points, 102 bands, k·p interpolation between the k-points, spin-polarised): 2.6 min on 4 vCPUs (Intel Xeon)."]}}